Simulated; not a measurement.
{"material": "amorphous SiO₂/largely crystalline HfO₂ with an oxide layer of 75% Pr and 25% Ba", "family": "dipole layers between amorphous silica and largely crystalline hafnia", "design": {"dopant": "Ba", "codopant": "Pr", "share": 75}, "added_cations_1e14_per_cm2": {"Ba": 1.81, "Pr": 5.44}, "method": "Learned potentials made this structure. NEP89 quenched the two films, and PET-MAD relaxed them, and then, with every mass set to 25 u, melted the middle of the stack at 5000 K, held it at 3200 K for 4.5 ps, cooled it to 1400 K in 9 ps and then to 100 K, and relaxed it. r²SCAN in our DFT code at 500 eV (PAW, Γ point, dipole correction) then relaxed it for up to 12 steps, towards 0.12 eV/Å. Atoms tagged 0 stayed where the potentials put them, and those tagged 2 moved as one body. The undoped stacks' and crystalline oxides' values were calculated beforehand in our DFT code, with the same PAW files. A threshold shift is the vacuum step of a blank, which is the same stack with a layer of HfO₂, less this stack's. The learned potential is poor for open 4f shells, so it melted La in place of Pr, and only the DFT relaxation tells the two apart. There Pr is trivalent, with its 4f electrons held in the core, so their levels are left out of the gap.", "check_against_measurements": "This method missed its check: for six elements, differences between mean shifts were 0.32 V off, where 0.25 was allowed and predicting no change gives 0.44. That supports a large change's direction, and not its size. The other quantities are unchecked. No measured shift was compared for Ba. No measured shift was compared for Pr.", "limits": "There is no silicon channel, gate metal or fixed charge, and the layer was put at the interface by hand. The potentials have no explicit long-range electrostatics. PET-MAD's energies favour large dipoles more than r²SCAN's do, so it probably exaggerates differences between layers. The slab's free faces can set its gap. The melt's height is fixed by an assumed volume for each oxide, which the added thickness mostly repeats.", "note": "This is one small glass. Its step scatters from glass to glass by 0.6 to 1.2 V, depending on the layer, so only the mean of many is a prediction. A state's shares are as our DFT code divides it among the atoms, and another division would give other shares.", "caution": "Some of these results are doubtful; see the notes after them.", "zero_of_the_shifts": "The blank only adds HfO₂ to HfO₂, which should shift nothing, yet its vacuum step lies 0.26 ± 0.05 V from that of the stack with no layer, for an unknown cause. So the zero of these shifts is unsure by about that much, and those from the blank were mostly more negative than the measured ones.", "threshold_shift_of_all_cells_V": {"mean": -0.905, "standard_error": 0.081, "cells": 128, "mean_from_the_stack_with_no_layer": -0.641}, "r2SCAN": {"vacuum_step_hafnia_less_silica_eV": -0.384, "slab_gap_eV": 3.371, "highest_filled_state_shares": {"O": 0.94, "Si": 0.0, "Hf": 0.06, "Pr": 0.0, "Ba": 0.0}, "lowest_empty_state_shares": {"O": 0.55, "Si": 0.36, "Hf": 0.0, "Pr": 0.08, "Ba": 0.0}, "threshold_shift_V": -0.671, "largest_force_left_eV_per_angstrom": 0.097, "dopants": {"Ba": {"effective_coordination_number": 4.6, "oxygen_bond_angstrom": 2.678, "share_of_its_oxygens_on_Si": 0.56, "share_of_its_oxygens_on_Hf": 0.22}, "Pr": {"effective_coordination_number": 4.9, "oxygen_bond_angstrom": 2.393, "share_of_its_oxygens_on_Si": 0.32, "share_of_its_oxygens_on_Hf": 0.55}}, "Si_O_Si_bridges": 44, "oxygens_on_one_Si": 8, "O_O_bonds": 0}, "structure_from_the_learned_potentials": {"cell_angstrom": [10.5, 10.5, 29.0], "elements": "O Si O O O Si Si Si Si O O Si O O Si O O Si O O O Si O O O O O Si Si Si O O O O O Si O Si O Si O O O Si Si O O O Si Si O O Si O Si O O O O O O Si O O Si O O O O O O Si Hf O O Hf O Hf O Hf O O Hf O Hf O O O O O Hf Hf Hf O O Hf O O O Hf O Hf O Hf O O O O Hf Hf Hf Hf O Hf O O O Hf O O O O O Hf O Hf O O O O Hf O O O O Hf O O O O O Hf O O O O O Pr O O Pr O Ba Ba O Pr O O O O Pr Pr Pr", "tags": "0001011010000111101011011110001101000101110000011001111010000110010101112222112111222211111122212211222211112211122221122121221111122111212222111111111111111111111", "positions_angstrom": [[9.705, 2.914, 5.105], [5.353, 4.503, 6.515], [2.316, 9.972, 5.629], [9.331, 3.817, 12.77], [0.91, 6.389, 7.445], [8.526, 8.761, 13.521], [6.144, 8.674, 10.421], [0.956, 6.766, 5.846], [1.991, 7.193, 11.561], [6.154, 0.969, 7.711], [7.594, 1.298, 5.543], [10.492, 2.656, 8.255], [0.578, 3.699, 7.159], [7.794, 8.594, 10.115], [5.236, 3.534, 9.514], [1.543, 7.163, 9.943], [2.396, 10.313, 9.969], [9.18, 1.547, 5.881], [5.415, 9.955, 9.761], [6.654, 5.392, 6.136], [1.529, 3.554, 11.634], [2.705, 10.014, 11.557], [1.204, 1.643, 8.633], [5.61, 7.038, 14.141], [7.04, 9.38, 14.028], [6.796, 3.501, 10.32], [0.958, 2.755, 14.108], [7.882, 5.614, 7.142], [3.874, 9.891, 6.166], [2.011, 6.292, 8.631], [0.982, 7.193, 12.766], [8.351, 5.85, 10.281], [5.508, 2.968, 5.998], [2.866, 5.784, 11.686], [10.183, 0.298, 5.532], [0.75, 9.684, 6.095], [4.953, 0.424, 5.463], [7.615, 7.103, 9.442], [9.308, 1.839, 7.48], [2.615, 4.451, 10.789], [10.321, 10.355, 10.098], [4.182, 3.969, 10.694], [0.666, 5.363, 5.023], [6.073, 1.426, 6.145], [3.725, 6.947, 6.328], [9.153, 5.271, 6.297], [5.13, 4.514, 8.136], [2.138, 4.778, 9.27], [0.273, 3.044, 12.665], [10.303, 4.247, 5.838], [4.221, 5.457, 5.871], [9.642, 3.397, 9.554], [1.074, 0.065, 9.068], [10.113, 1.639, 12.022], [8.248, 4.269, 9.796], [3.804, 10.355, 7.73], [1.215, 10.115, 12.355], [2.442, 7.147, 5.392], [4.506, 8.368, 6.091], [0.769, 9.697, 7.728], [0.193, 8.203, 5.629], [5.621, 8.556, 13.572], [5.775, 8.68, 11.968], [7.91, 7.113, 7.792], [4.909, 0.551, 8.68], [3.06, 8.431, 11.638], [7.689, 4.542, 8.363], [4.643, 2.024, 9.305], [3.37, 6.848, 7.925], [3.625, 0.51, 12.36], [4.406, 9.227, 14.365], [10.304, 0.057, 11.704], [1.072, 6.713, 23.539], [1.063, 2.711, 21.971], [1.072, 5.236, 22.155], [4.57, 1.459, 23.551], [9.828, 1.416, 19.959], [2.792, 10.274, 18.524], [2.821, 5.562, 23.971], [1.093, 2.591, 19.81], [4.653, 3.71, 18.123], [9.976, 0.507, 16.59], [6.319, 4.122, 22.445], [6.322, 0.311, 23.977], [1.068, 1.456, 23.551], [8.068, 10.49, 22.157], [6.341, 1.419, 20.059], [2.855, 3.89, 20.19], [2.914, 5.743, 16.238], [4.78, 8.957, 18.339], [6.228, 5.086, 18.477], [4.513, 2.444, 19.861], [8.07, 6.712, 23.541], [4.566, 7.96, 21.963], [1.07, 10.491, 22.149], [8.205, 10.361, 16.015], [2.818, 2.753, 23.925], [8.065, 2.712, 21.965], [1.215, 3.672, 17.999], [9.957, 0.002, 18.572], [6.322, 8.002, 23.919], [8.069, 1.461, 23.549], [4.571, 10.487, 22.162], [2.82, 4.12, 22.449], [9.814, 3.81, 20.33], [1.227, 1.086, 18.324], [2.9, 8.884, 20.203], [9.676, 6.726, 19.524], [6.319, 9.374, 22.447], [9.819, 9.377, 22.435], [6.333, 10.444, 18.656], [2.817, 4.922, 18.122], [8.168, 9.1, 18.111], [4.57, 6.707, 23.546], [2.813, 8.005, 23.916], [9.812, 2.756, 23.927], [8.065, 7.962, 21.956], [0.872, 7.717, 19.856], [1.899, 6.341, 19.038], [9.821, 5.567, 23.969], [4.569, 5.236, 22.156], [9.577, 5.034, 15.659], [9.82, 8.007, 23.906], [4.745, 7.753, 19.894], [4.566, 2.708, 21.966], [2.818, 9.373, 22.441], [6.267, 10.462, 16.56], [2.85, 1.309, 20.132], [9.754, 9.224, 20.344], [6.346, 9.141, 20.318], [8.192, 7.903, 19.813], [9.821, 0.312, 23.967], [6.32, 5.561, 23.97], [8.02, 1.113, 18.167], [4.565, 1.038, 18.266], [8.109, 2.659, 19.777], [2.815, 0.31, 23.97], [6.603, 6.664, 19.707], [8.069, 5.239, 22.154], [1.072, 7.961, 21.952], [6.317, 2.753, 23.92], [9.818, 4.124, 22.45], [6.291, 3.939, 20.308], [9.015, 9.861, 12.391], [8.018, 1.6, 15.041], [8.448, 7.23, 13.205], [7.689, 3.73, 18.051], [4.478, 7.688, 16.343], [4.404, 6.268, 18.606], [9.331, 9.035, 14.91], [10.176, 3.025, 16.277], [6.378, 3.627, 14.04], [3.742, 4.462, 14.022], [0.584, 7.054, 15.252], [6.293, 5.889, 16.632], [7.592, 2.217, 12.893], [3.952, 2.236, 15.215], [5.967, 7.175, 9.717], [0.952, 9.048, 18.389], [2.884, 9.66, 16.587], [2.781, 0.451, 14.632], [7.592, 5.6, 14.625], [5.828, 2.312, 16.336]]}, "structure_after_r2SCAN": {"cell_angstrom": [10.5, 10.5, 29.0], "elements": "O Si O O O Si Si Si Si O O Si O O Si O O Si O O O Si O O O O O Si Si Si O O O O O Si O Si O Si O O O Si Si O O O Si Si O O Si O Si O O O O O O Si O O Si O O O O O O Si Hf O O Hf O Hf O Hf O O Hf O Hf O O O O O Hf Hf Hf O O Hf O O O Hf O Hf O Hf O O O O Hf Hf Hf Hf O Hf O O O Hf O O O O O Hf O Hf O O O O Hf O O O O Hf O O O O O Hf O O O O O Pr O O Pr O Ba Ba O Pr O O O O Pr Pr Pr", "tags": "0001011010000111101011011110001101000101110000011001111010000110010101112222112111222211111122212211222211112211122221122121221111122111212222111111111111111111111", "positions_angstrom": [[9.705, 2.914, 5.105], [5.353, 4.503, 6.515], [2.316, 9.972, 5.629], [9.598, 3.983, 12.69], [0.91, 6.389, 7.445], [8.698, 8.817, 13.357], [6.24, 8.703, 10.345], [0.956, 6.766, 5.846], [2.062, 7.256, 11.54], [6.154, 0.969, 7.711], [7.594, 1.298, 5.543], [10.492, 2.656, 8.255], [0.578, 3.699, 7.159], [7.876, 8.649, 10.0], [5.302, 3.536, 9.512], [1.546, 7.172, 9.935], [2.474, 10.33, 9.902], [9.18, 1.547, 5.881], [5.454, 9.929, 9.677], [6.654, 5.392, 6.136], [1.703, 3.583, 11.588], [2.838, 10.051, 11.484], [1.204, 1.643, 8.633], [5.876, 7.122, 13.985], [7.256, 9.45, 13.926], [6.871, 3.507, 10.327], [1.168, 2.804, 14.073], [7.882, 5.614, 7.142], [3.874, 9.891, 6.166], [2.011, 6.292, 8.631], [1.122, 7.313, 12.792], [8.454, 5.862, 10.24], [5.508, 2.968, 5.998], [2.958, 5.861, 11.628], [10.183, 0.298, 5.532], [0.75, 9.684, 6.095], [4.953, 0.424, 5.463], [7.702, 7.118, 9.442], [9.308, 1.839, 7.48], [2.736, 4.513, 10.762], [10.408, 10.382, 10.112], [4.302, 4.034, 10.695], [0.666, 5.363, 5.023], [6.073, 1.426, 6.145], [3.725, 6.947, 6.328], [9.153, 5.271, 6.297], [5.13, 4.514, 8.136], [2.214, 4.788, 9.247], [0.5, 3.14, 12.647], [10.303, 4.247, 5.838], [4.221, 5.457, 5.871], [9.668, 3.399, 9.541], [1.123, 0.067, 9.052], [10.315, 1.762, 11.974], [8.297, 4.289, 9.779], [3.804, 10.355, 7.73], [1.387, 10.21, 12.332], [2.442, 7.147, 5.392], [4.506, 8.368, 6.091], [0.769, 9.697, 7.728], [0.193, 8.203, 5.629], [5.852, 8.652, 13.454], [5.913, 8.841, 11.872], [7.91, 7.113, 7.792], [4.909, 0.551, 8.68], [3.17, 8.466, 11.536], [7.689, 4.542, 8.363], [4.687, 2.028, 9.329], [3.37, 6.848, 7.925], [3.79, 0.583, 12.182], [4.63, 9.329, 14.217], [10.481, 0.172, 11.699], [1.687, 7.059, 23.266], [1.679, 3.057, 21.698], [1.687, 5.582, 21.882], [5.185, 1.805, 23.278], [10.426, 1.743, 19.699], [3.372, 10.597, 18.299], [3.437, 5.908, 23.698], [1.668, 2.911, 19.544], [5.277, 4.008, 17.813], [10.509, 0.615, 16.276], [6.935, 4.468, 22.172], [6.937, 0.657, 23.704], [1.684, 1.802, 23.277], [8.683, 10.835, 21.883], [6.928, 1.756, 19.813], [3.457, 4.255, 19.901], [3.523, 6.018, 16.008], [5.375, 9.257, 18.119], [6.843, 5.394, 18.187], [5.114, 2.786, 19.594], [8.686, 7.058, 23.268], [5.182, 8.306, 21.69], [1.685, 10.837, 21.876], [8.704, 10.469, 15.822], [3.434, 3.099, 23.652], [8.68, 3.058, 21.692], [1.773, 3.979, 17.731], [10.543, 0.304, 18.311], [6.938, 8.348, 23.646], [8.684, 1.806, 23.276], [5.186, 10.833, 21.889], [3.435, 4.466, 22.176], [10.414, 4.145, 20.052], [1.78, 1.403, 18.044], [3.49, 9.185, 19.942], [10.281, 7.049, 19.247], [6.935, 9.72, 22.174], [10.434, 9.723, 22.162], [6.913, 10.761, 18.437], [3.388, 5.207, 17.881], [8.742, 9.398, 17.841], [5.186, 7.053, 23.273], [3.429, 8.351, 23.643], [10.428, 3.102, 23.654], [8.681, 8.308, 21.683], [1.479, 8.035, 19.583], [2.418, 6.74, 18.532], [10.436, 5.913, 23.696], [5.184, 5.582, 21.883], [10.082, 5.291, 15.438], [10.436, 8.353, 23.633], [5.375, 8.053, 19.648], [5.182, 3.054, 21.693], [3.434, 9.719, 22.168], [6.796, 10.714, 16.38], [3.426, 1.67, 19.87], [10.357, 9.549, 20.069], [6.97, 9.459, 20.066], [8.799, 8.214, 19.556], [10.436, 0.658, 23.694], [6.936, 5.906, 23.696], [8.636, 1.421, 17.942], [5.147, 1.349, 18.052], [8.707, 2.974, 19.524], [3.431, 0.656, 23.697], [7.218, 6.987, 19.407], [8.685, 5.585, 21.88], [1.688, 8.307, 21.679], [6.932, 3.099, 23.647], [10.433, 4.47, 22.177], [6.904, 4.277, 20.027], [9.168, 10.062, 12.391], [8.441, 1.738, 14.863], [8.517, 7.386, 12.767], [8.322, 4.025, 17.754], [4.973, 7.918, 16.187], [4.975, 6.522, 18.436], [9.532, 8.9, 14.758], [10.522, 3.274, 16.226], [6.808, 3.877, 13.99], [4.311, 4.802, 13.811], [1.084, 7.316, 15.44], [6.939, 6.314, 16.425], [7.923, 2.359, 12.782], [4.4, 2.45, 14.924], [6.063, 7.162, 9.758], [1.521, 9.357, 18.128], [3.414, 9.984, 16.416], [3.111, 0.719, 14.473], [8.11, 5.796, 14.39], [6.294, 2.509, 16.068]]}, "notes_on_the_results": {"known_limit": "Where our DFT code holds a lanthanide's 4f shell in the core, it uses pslibrary's PAW files with an added f projector. That projector was set by agreement with VASP, so a repeat in VASP isn't wholly independent. "}, "run_times": ["melt and quench of 2 cells with the learned potential PET-MAD, 64 runs (163 atoms): 4,009 to 5,451 s each on 4 vCPUs (AMD EPYC).", "r²SCAN relaxation in our DFT code, 128 runs (163 atoms): 138 to 1,197 s each on 16 vCPUs (AMD EPYC, Intel Xeon).", "HSE06 single point in our DFT code, 4 runs (163 atoms): 580 to 788 s each on 16 vCPUs (AMD EPYC)."]}